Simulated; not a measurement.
{"formula": "Ta2VO6", "space_group": "P-31m", "property": "electric field gradients and quadrupole couplings", "method": {"name": "r²SCAN+U (U = 1 eV on V)", "program": "dft", "known_error": "In our tests on 74 crystals, none a known magnet or with a U, 83 quadrupole couplings lay typically 10% from the measured ones, but small ones can be far off, and in four salts with nearly degenerate d orbitals Fe's Mössbauer splittings were mostly 1.6 to 3 times too large."}, "notes": ["The gradients are for atoms at rest. Vzz is the tensor's principal value of largest size. A coupling is the size of eQVzz/h, for the isotope's tabulated quadrupole moment Q (Stone, IAEA, INDC(NDS)-0833, 2021).", "Spin–orbit coupling is left out, which can move the gradients at and beside Ta. In our tests it moved some heavy elements' by next to nothing, and Bi's in Bi₂Se₃ by over half.", "The gradients are those of the magnetic state, whose order, uneven filling of the orbitals or slight distortion can give a site a gradient or an asymmetry that the structure's symmetry forbids. Where it makes a site's atoms differ, the largest is given. An NQR line leaves out the hyperfine field of that order, which would split it.", "The remaining notes are on the crystal's structure and ground state.", "In our tests on oxides, the gap in r²SCAN with a U missed measured ones by 0.5 eV on average, and was about as often too wide as too narrow.", "r²SCAN+U can choose the wrong magnetic order, or give one to a crystal that really has none."], "caution": "The crystal's structure or ground state is in some doubt; see the notes after the results.", "values": {"sites": {"Ta": {"Vzz_1e21_V_per_m2": 14.7, "asymmetry": 0.0, "isotope": "181Ta", "quadrupole_coupling_size_MHz": 1126, "highest_NQR_line_MHz": 241}, "V": {"Vzz_1e21_V_per_m2": 0.37, "asymmetry": 0.0, "Vzz_axis": "along c", "isotope": "51V", "quadrupole_coupling_size_MHz": 0.471, "highest_NQR_line_MHz": 0.101}, "O": {"Vzz_1e21_V_per_m2": 2.26, "asymmetry": 0.51, "isotope": "17O", "quadrupole_coupling_size_MHz": 1.4, "highest_NQR_line_MHz": 0.402}}}, "structure": {"cell": {"a": 5.214, "c": 4.507}, "sites": [["Ta", "2c", "1/3", "2/3", 0], ["V", "1b", 0, 0, 0.5], ["O", "6k", 0.3531, 0, 0.2332]], "relaxed_in": "r²SCAN+U (U = 1 eV on V)", "starting_structure": "a calculated one from the Alexandria database"}, "ground_state": {"method": "r²SCAN+U", "program": "dft", "energy_above_hull_meV_per_atom": 88, "magnetic_order": "antiferromagnetic"}, "notes_on_the_results": {"notes": ["By Löwdin's projections, V's d orbitals hold 3.46 electrons, and dxy + dx²−y² − (dxz + dyz)/2 − dz² is −0.04, with z along the axis of Vzz. These counts move charge from anions to cations, so they compare only between sites with like neighbours, and to about 0.03 electron. A positive imbalance makes Vzz more positive, but uneven p orbitals, which aren't counted, often outweigh it.", "The remaining notes are on the crystal's structure and ground state.", "The crystal lies 88 meV per atom above another structure of this formula, a measured one (COD 1001151) in space group P4_2/mnm."]}, "run_times": {"this_property": ["r²SCAN+U single point with electric field gradients (18 atoms, 196 k-points, spin-polarised): 9 s on 16 vCPUs (AMD EPYC).", "r²SCAN+U single point (18 atoms, 196 k-points, spin-polarised): 12 s on 16 vCPUs (AMD EPYC).", "Together these used 5.6 vCPU-minutes."]}}